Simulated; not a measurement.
{"formula": "RbTl2I3", "space_group": "I4/mmm", "property": "refractive index and optical absorption", "method": {"name": "r²SCAN with spin–orbit coupling, by independent particles, with the shift that would give HSE06's gap without the coupling, and without excitons, local fields or phonons", "program": "dft", "known_error": "In our tests it missed 15 measured gaps of compounds of Tl, Pb or Bi by 0.4 eV on average, mostly too low, and eight refractive indices were 4% too high."}, "notes": ["Each transition is smeared by 0.1 eV, which limits how well an onset is placed.", "In our tests on five halides of Tl or Pb, HSE06's gap with the coupling was 0.4 to 1.0 eV narrower than the measured one.", "The remaining notes are on the crystal's structure and ground state.", "Without spin–orbit coupling, the gap in r²SCAN+rVV10 of a halide of Tl or Pb is typically about 10% too narrow.", "With spin–orbit coupling a gap in r²SCAN+rVV10 is usually too narrow, so it needn't be nearer the real one than the gap without."], "structure": {"cell": {"a": 4.996, "c": 21.206}, "sites": [["Rb", "2a", 0, 0, 0], ["Tl", "4e", 0, 0, 0.3331], ["I", "2b", 0, 0, 0.5], ["I", "4e", 0, 0, 0.1702]], "relaxed_in": "r²SCAN+rVV10", "starting_structure": "a calculated one, made by putting other elements into a structure from the Materials Project or the Crystallography Open Database and relaxing it with the learned potential PET-OMat"}, "values": {"refractive_index_at_long_wavelengths": 2.19, "electronic_permittivity": 4.8, "refractive_index_at_589_nm": 2.38, "refractive_index_at_589_nm_by_polarisation": {"across c": 2.4, "along c": 2.34}, "birefringence_at_long_wavelengths": 0.025, "birefringence_at_589_nm": 0.06, "abbe_number": null, "onset_of_direct_absorption_at_1_per_μm_eV": 2.73, "onset_above_band_gap_eV": 0.0, "onset_of_direct_absorption_at_10_per_μm_eV": 3.19, "direct_absorption_at_589_nm_per_μm": 0, "efficiency_of_an_ideal_solar_cell_0.5_μm_thick_by_direct_absorption_percent": 8.1}, "ground_state": {"method": "r²SCAN+rVV10", "program": "dft", "energy_above_hull_meV_per_atom": 20, "magnetic_order": "none"}, "notes_on_the_results": {"notes": ["Every transition is moved up by 0.29 eV, which without the coupling would make the least direct gap 3.17 eV, as in HSE06. The coupling narrows r²SCAN's least direct gap by 0.44 eV, to 2.44 eV, which the shift makes 2.73 eV. It narrows r²SCAN's band gap by 0.41 eV, and the same change turns the 3.15 eV in HSE06 into 2.73 eV.", "The polarisations' onsets lie close together: their spread, from where one reaches 1 per μm to where all do, is 0.02 eV.", "Up to 10 eV, the mean ε₂, smoothed by 0.1 eV, has peaks of 7.0 at 4.2 eV and 3.8 at 8.2 eV.", "The mean index rises by 0.2120 from 656 to 486 nm, for an Abbe number of 6.5, which doesn't count, since the crystal absorbs at or near those wavelengths.", "Sunlight (AM1.5G) offers 3.7 mA/cm² above the band gap of 2.73 eV, of which a film 500 nm thick on a mirror, with no reflection at its front, absorbs 3.6. With only the radiative loss of a perfect absorber with that gap, a film's efficiency would be 8.1%.", "Without the coupling, by the same functional and shift, absorption would reach 1 per μm at 3.17 eV, which is 0.02 eV above its band gap of 3.15 eV; the spread between polarisations would be 0.35 eV; the index at 589 nm would be 2.27; the Abbe number would be 11.0; a film's efficiency would be 2.8%."]}, "run_times": {"this_property": ["r²SCAN single point, 2 runs (6 atoms): 5 s (144 k-points) and 6 s (75 k-points) on 4 vCPUs.", "r²SCAN single point with band energies, 3 runs (6 atoms, 75 k-points): from 6 s (bands at 24 k-points) to 18 s (bands at 50 k-points) on 4 vCPUs, summing to 30 s.", "HSE06 single point with band energies (6 atoms, 75 k-points, bands at 2 k-points): 17 s on 16 vCPUs (AMD EPYC).", "r²SCAN+SOC single point with band energies (6 atoms, 75 k-points, with a search for the band edges over many further k-points): 9 s on 16 vCPUs (AMD EPYC).", "r²SCAN+SOC single point with independent-particle optics (6 atoms, 147 k-points, 9,408-point k-mesh for the optics, 174 bands): 12 min on 16 vCPUs (AMD EPYC).", "r²SCAN single point with independent-particle optics (6 atoms, 147 k-points, 9,408-point k-mesh for the optics, 87 bands): 41 s on 16 vCPUs (AMD EPYC).", "r²SCAN single point with independent-particle optics (6 atoms, 64 k-points, 87 bands, k·p interpolation between the k-points): 28 s on 4 vCPUs (AMD EPYC).", "Together these used 3.5 vCPU-hours."]}}